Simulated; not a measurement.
{"material": "β-Al₀.₅In₀.₂₅Ga₁.₂₅O₃/β-Al₀.₅Ga₁.₅O₃ on β-Al₀.₅In₀.₂₅Ga₁.₂₅O₃(−201)", "family": "junctions of β-Ga₂O₃'s alloys", "design": {"substrate": "beta-Al0.5In0.25Ga1.25O3", "face": "-201", "first": "beta-Al0.5In0.25Ga1.25O3", "second": "beta-Al0.5Ga1.5O3"}, "junction": "β-Al₀.₅In₀.₂₅Ga₁.₂₅O₃/β-Al₀.₅Ga₁.₅O₃ on β-Al₀.₅In₀.₂₅Ga₁.₂₅O₃(−201)", "structure": "β-gallia", "substrate": "β-Al₀.₅In₀.₂₅Ga₁.₂₅O₃", "face": "(−201)", "method": {"program": "dft", "version": "0.2.0 for most permittivities and relaxations of superlattices", "settings": "PAW at 520 eV. Each layer is relaxed in r²SCAN as a strained bulk crystal. Its band edges are those of a dielectric-dependent hybrid, which is PBE0 with its share of exact exchange set once to the inverse of the layer's electronic permittivity in r²SCAN. r²SCAN adds the shifts from a finer k-mesh and from spin–orbit coupling. The potentials at the atoms of an r²SCAN superlattice line up the two layers, whose middles are held while the interfaces relax, and the barriers are the mean of its two interfaces'."}, "check_against_measurements": {"summary": "The barrier for electrons was compared with 10 measured junctions of β-(Al,Ga)₂O₃ on β-Ga₂O₃ (Bhuiyan et al., 2020, 2021 and 2023; Wakabayashi et al., 2018), each a valence offset from photoemission plus measured gaps, with up to 52% Al, which was rounded to eighths. Its mean error was 0.07 eV in a value and 0.12 eV in a change between two junctions, but nine of the ten come from one laboratory and are uncertain by 0.15 to 0.2 eV, and four are on (100), which isn't offered here since its calculated value depends by up to 0.2 eV on where the alloy's cell is cut. The barrier for holes, on which the type of alignment rests, failed its check, and the face's effect, alloys with In or more Al, other substrates and the gaps are unchecked.", "properties": {"barrier for electrons": {"bar": "met", "least_change_taken_as_resolved": "0.2 eV"}}, "failed": {"barrier for holes": "an error in a change of 0.133 eV, against a bar of 0.06 and 0.125 for predicting no change"}}, "warnings": "An alloy is one small ordered cell, the interfaces are undoped, and the atoms don't vibrate. Whether a layer could be grown, or would relax its strain, separate or take another structure, is untested.", "definitions": "The barrier for electrons is the second layer's conduction edge less the first's, and that for holes is the first's valence edge less the second's. Of the four methods, the last is the result, and the only one that the check against measurements speaks of. The substrate only sets the lattice in the plane. Strain is positive under tension, against a lattice that in an alloy is interpolated linearly between calculated ones.", "barriers_from_the_first_layer_into_the_second_eV": {"r²SCAN": {"electrons": 0.007, "holes": 0.133}, "HSE06": {"electrons": 0.023, "holes": 0.139}, "dielectric-dependent hybrid": {"electrons": 0.03, "holes": 0.148}, "that hybrid with spin–orbit coupling": {"electrons": 0.03, "holes": 0.147}}, "calculated_alignment": "between straddling and staggered, as one barrier is under 0.1 eV", "layers": [{"material": "β-Al₀.₅In₀.₂₅Ga₁.₂₅O₃", "is_an_ordered_model_of_an_alloy": true, "strains_along_the_cell_vectors_in_the_plane_percent": [0.0, 0.0], "principal_strains_in_the_plane_percent": [-0.0, -0.0], "strain_along_the_growth_percent": -0.01, "mean_bonds_A": {"In–O": 2.135, "Al–O": 1.958, "Ga–O": 1.999, "Ga–O in tetrahedra": 1.847}, "electronic_permittivity_r2scan": 3.6, "share_of_exact_exchange": 0.278, "orbitals_of_the_edges_r2scan": {"valence": {"O 2p": 0.983, "Ga 3d": 0.009}, "conduction": {"O 2s": 0.294, "O 2p": 0.064, "In 5s": 0.136, "Al 3s": 0.077, "Ga 4s": 0.416, "Ga 4p": 0.008}}, "gap_eV": {"r²SCAN": 3.014, "HSE06": 4.116, "dielectric-dependent hybrid": 5.126, "that hybrid with spin–orbit coupling": 5.127}, "structure_before_relaxing_A": {"symbols": ["O", "O", "O", "O", "O", "O", "O", "O", "O", "O", "O", "O", "In", "Al", "Ga", "Al", "Ga", "Ga", "Ga", "Ga"], "cell": [[14.857613, 0.0, 0.0], [0.0, 3.054, 0.0], [3.433897, 0.0, 4.691582]], "positions": [[3.315523, 0.0, 1.018073], [10.744329, 1.527, 1.018073], [13.161564, 0.0, 1.032148], [5.732758, 1.527, 1.032148], [8.279359, 0.0, 1.243269], [15.708165, 1.527, 1.243269], [10.012151, 0.0, 3.448313], [2.583345, 1.527, 3.448313], [5.129946, 0.0, 3.659434], [12.558752, 1.527, 3.659434], [14.975987, 0.0, 3.673509], [7.547181, 1.527, 3.673509], [5.072192, 0.0, 0.028149], [12.500998, 1.527, 0.028149], [13.219318, 0.0, 4.663433], [5.790512, 1.527, 4.663433], [14.842478, 0.0, 1.806259], [7.413672, 1.527, 1.806259], [3.449032, 0.0, 2.885323], [10.877838, 1.527, 2.885323]]}, "structure_after_relaxing_A": {"symbols": ["O", "O", "O", "O", "O", "O", "O", "O", "O", "O", "O", "O", "In", "Al", "Ga", "Al", "Ga", "Ga", "Ga", "Ga"], "cell": [[14.857613, 0.0, 0.0], [0.0, 3.054, 0.0], [3.473208, 0.0, 4.69106]], "positions": [[3.131126, 0.0, 1.047343], [10.874902, 1.527, 0.965869], [13.163587, 0.0, 0.965325], [5.800075, 1.527, 1.178207], [8.384653, -0.0, 1.258287], [15.668472, 1.527, 1.222326], [10.211701, -0.0, 3.380832], [2.540069, 1.527, 3.489309], [5.026058, 0.0, 3.766872], [12.68661, 1.527, 3.665057], [15.06786, 0.0, 3.666198], [7.377194, 1.527, 3.649636], [5.048023, -0.0, -0.006166], [12.525536, 1.527, -0.015092], [13.348763, -0.0, 4.671065], [5.682063, 1.527, 4.692045], [14.818054, 0.0, 1.795612], [7.495318, 1.527, 1.793555], [3.390771, -0.0, 2.908948], [11.067375, 1.527, 2.815367]]}}, {"material": "β-Al₀.₅Ga₁.₅O₃", "is_an_ordered_model_of_an_alloy": true, "strains_along_the_cell_vectors_in_the_plane_percent": [1.78, 1.56], "principal_strains_in_the_plane_percent": [1.56, 1.78], "strain_along_the_growth_percent": -1.24, "mean_bonds_A": {"Al–O": 1.958, "Ga–O": 2.007, "Ga–O in tetrahedra": 1.852}, "electronic_permittivity_r2scan": 3.59, "share_of_exact_exchange": 0.279, "orbitals_of_the_edges_r2scan": {"valence": {"O 2p": 0.984, "Ga 3d": 0.01}, "conduction": {"O 2s": 0.304, "O 2p": 0.045, "Al 3s": 0.079, "Ga 4s": 0.564, "Ga 4p": 0.008}}, "gap_eV": {"r²SCAN": 3.154, "HSE06": 4.279, "dielectric-dependent hybrid": 5.304, "that hybrid with spin–orbit coupling": 5.304}, "structure_before_relaxing_A": {"symbols": ["O", "O", "O", "O", "O", "O", "O", "O", "O", "O", "O", "O", "Al", "Ga", "Al", "Ga", "Ga", "Ga", "Ga", "Ga"], "cell": [[14.857613, 0.0, 0.0], [0.0, 3.054, 0.0], [3.364731, 0.0, 4.605951]], "positions": [[3.300514, 0.0, 0.999491], [10.72932, 1.527, 0.999491], [13.146348, 0.0, 1.013309], [5.717541, 1.527, 1.013309], [8.26103, 0.0, 1.220577], [15.689836, 1.527, 1.220577], [9.961314, 0.0, 3.385374], [2.532507, 1.527, 3.385374], [5.075996, 0.0, 3.592641], [12.504802, 1.527, 3.592641], [14.92183, 0.0, 3.606459], [7.493023, 1.527, 3.606459], [5.071777, 0.0, 0.027636], [12.500583, 1.527, 0.027636], [13.150567, 0.0, 4.578315], [5.72176, 1.527, 4.578315], [14.815849, 0.0, 1.773291], [7.387043, 1.527, 1.773291], [3.406494, 0.0, 2.83266], [10.835301, 1.527, 2.83266]]}, "structure_after_relaxing_A": {"symbols": ["O", "O", "O", "O", "O", "O", "O", "O", "O", "O", "O", "O", "Al", "Ga", "Al", "Ga", "Ga", "Ga", "Ga", "Ga"], "cell": [[14.857613, 0.0, 0.0], [0.0, 3.054, 0.0], [3.457668, 0.0, 4.594145]], "positions": [[3.411655, -0.0, 0.980965], [10.705256, 1.527, 0.997925], [13.160101, -0.0, 1.004315], [5.766314, 1.527, 0.944628], [8.32121, -0.0, 1.174896], [15.727324, 1.527, 1.207422], [9.99407, 0.0, 3.419249], [2.587957, 1.527, 3.386723], [5.155179, 0.0, 3.58983], [12.548967, 1.527, 3.649517], [14.903626, 0.0, 3.61318], [7.610024, 1.527, 3.59622], [5.094651, -0.0, 0.009647], [12.459674, 1.527, 0.022], [13.220629, 0.0, 4.584498], [5.855607, 1.527, 4.572145], [14.841623, -0.0, 1.746905], [7.437991, 1.527, 1.726086], [3.473658, 0.0, 2.84724], [10.87729, 1.527, 2.868059]]}}], "superlattice": {"thicknesses_A": {"β-Al₀.₅Ga₁.₅O₃": 13.8, "β-Al₀.₅In₀.₂₅Ga₁.₂₅O₃": 14.1}, "atoms_held": [1, 4, 7, 10, 13, 16, 19, 22, 25, 28, 31, 34, 37, 40, 43, 46, 49, 52, 55, 58, 61, 64, 67, 70, 73, 76, 79, 82, 85, 88, 91, 94, 97, 100, 103, 106, 109, 112, 115, 118], "structure_before_relaxing_A": {"symbols": ["O", "O", "O", "O", "O", "O", "O", "O", "O", "O", "O", "O", "O", "O", "O", "O", "O", "O", "O", "O", "O", "O", "O", "O", "O", "O", "O", "O", "O", "O", "O", "O", "O", "O", "O", "O", "Al", "Al", "Al", "Ga", "Ga", "Ga", "Al", "Al", "Al", "Ga", "Ga", "Ga", "Ga", "Ga", "Ga", "Ga", "Ga", "Ga", "Ga", "Ga", "Ga", "Ga", "Ga", "Ga", "O", "O", "O", "O", "O", "O", "O", "O", "O", "O", "O", "O", "O", "O", "O", "O", "O", "O", "O", "O", "O", "O", "O", "O", "O", "O", "O", "O", "O", "O", "O", "O", "O", "O", "O", "O", "In", "In", "In", "Al", "Al", "Al", "Ga", "Ga", "Ga", "Al", "Al", "Al", "Ga", "Ga", "Ga", "Ga", "Ga", "Ga", "Ga", "Ga", "Ga", "Ga", "Ga", "Ga"], "cell": [[14.857613, 0.0, 0.0], [0.0, 3.054, 0.0], [5.935015, 0.0, 27.855615]], "positions": [[3.411655, 0.0, 0.980965], [6.869323, 0.0, 5.57511], [10.326991, 0.0, 10.169255], [10.705256, 1.527, 0.997925], [14.162924, 1.527, 5.59207], [2.762979, 1.527, 10.186215], [13.160101, 0.0, 1.004315], [1.760156, 0.0, 5.59846], [5.217824, 0.0, 10.192605], [5.766314, 1.527, 0.944628], [9.223982, 1.527, 5.538773], [12.68165, 1.527, 10.132918], [8.32121, 0.0, 1.174896], [11.778878, 0.0, 5.769041], [15.236546, 0.0, 10.363186], [0.869711, 1.527, 1.207422], [4.327379, 1.527, 5.801567], [7.785047, 1.527, 10.395712], [9.99407, 0.0, 3.419249], [13.451738, 0.0, 8.013394], [16.909406, 0.0, 12.607539], [2.587957, 1.527, 3.386723], [6.045625, 1.527, 7.980868], [9.503293, 1.527, 12.575013], [5.155179, 0.0, 3.58983], [8.612847, 0.0, 8.183975], [12.070515, 0.0, 12.77812], [12.548967, 1.527, 3.649517], [16.006635, 1.527, 8.243662], [4.60669, 1.527, 12.837807], [14.903626, 0.0, 3.61318], [3.503681, 0.0, 8.207325], [6.961349, 0.0, 12.80147], [7.610024, 1.527, 3.59622], [11.067692, 1.527, 8.190365], [14.52536, 1.527, 12.78451], [5.094651, 0.0, 0.009647], [8.552319, 0.0, 4.603792], [12.009987, 0.0, 9.197937], [12.459674, 1.527, 0.022], [1.059729, 1.527, 4.616145], [4.517397, 1.527, 9.21029], [13.220629, 0.0, 4.584498], [16.678297, 0.0, 9.178643], [5.278352, 0.0, 13.772788], [5.855607, 1.527, 4.572145], [9.313275, 1.527, 9.16629], [12.770943, 1.527, 13.760435], [14.841623, 0.0, 1.746905], [3.441678, 0.0, 6.34105], [6.899346, 0.0, 10.935195], [7.437991, 1.527, 1.726086], [10.895659, 1.527, 6.320231], [14.353327, 1.527, 10.914376], [3.473658, 0.0, 2.84724], [6.931326, 0.0, 7.441385], [10.388994, 0.0, 12.03553], [10.87729, 1.527, 2.868059], [14.334958, 1.527, 7.462204], [2.935013, 1.527, 12.056349], [13.50413, 0.0, 14.829778], [16.977338, 0.0, 19.520838], [5.592933, 0.0, 24.211898], [6.390293, 1.527, 14.748304], [9.863501, 1.527, 19.439364], [13.336709, 1.527, 24.130424], [8.678978, 0.0, 14.74776], [12.152186, 0.0, 19.43882], [15.625394, 0.0, 24.12988], [16.173079, 1.527, 14.960642], [4.788674, 1.527, 19.651702], [8.261882, 1.527, 24.342762], [3.900044, 0.0, 15.040722], [7.373252, 0.0, 19.731782], [10.84646, 0.0, 24.422842], [11.183863, 1.527, 15.004761], [14.657071, 1.527, 19.695821], [18.130279, 1.527, 24.386881], [5.727092, 0.0, 17.163267], [9.2003, 0.0, 21.854327], [12.673508, 0.0, 26.545387], [12.913073, 1.527, 17.271744], [16.386281, 1.527, 21.962804], [19.859489, 1.527, 26.653864], [15.399062, 0.0, 17.549307], [18.87227, 0.0, 22.240367], [7.487865, 0.0, 26.931427], [8.202001, 1.527, 17.447492], [11.675209, 1.527, 22.138552], [15.148417, 1.527, 26.829612], [10.583251, 0.0, 17.448633], [14.056459, 0.0, 22.139693], [17.529667, 0.0, 26.830753], [17.750198, 1.527, 17.432071], [6.365793, 1.527, 22.123131], [9.839001, 1.527, 26.814191], [15.421027, 0.0, 13.776269], [4.036622, 0.0, 18.467329], [7.50983, 0.0, 23.158389], [8.040927, 1.527, 13.767343], [11.514135, 1.527, 18.458403], [14.987343, 1.527, 23.149463], [8.864154, 0.0, 18.4535], [12.337362, 0.0, 23.14456], [15.81057, 0.0, 27.83562], [16.055067, 1.527, 18.47448], [19.528275, 1.527, 23.16554], [2.208855, 1.527, 0.000985], [10.333445, 0.0, 15.578047], [13.806653, 0.0, 20.269107], [17.279861, 0.0, 24.960167], [17.868322, 1.527, 15.57599], [6.483917, 1.527, 20.26705], [9.957125, 1.527, 24.95811], [13.763775, 0.0, 16.691383], [17.236983, 0.0, 21.382443], [5.852578, 0.0, 26.073503], [6.582766, 1.527, 16.597802], [10.055974, 1.527, 21.288862], [13.529182, 1.527, 25.979922]]}, "structure_after_relaxing_A": {"symbols": ["O", "O", "O", "O", "O", "O", "O", "O", "O", "O", "O", "O", "O", "O", "O", "O", "O", "O", "O", "O", "O", "O", "O", "O", "O", "O", "O", "O", "O", "O", "O", "O", "O", "O", "O", "O", "Al", "Al", "Al", "Ga", "Ga", "Ga", "Al", "Al", "Al", "Ga", "Ga", "Ga", "Ga", "Ga", "Ga", "Ga", "Ga", "Ga", "Ga", "Ga", "Ga", "Ga", "Ga", "Ga", "O", "O", "O", "O", "O", "O", "O", "O", "O", "O", "O", "O", "O", "O", "O", "O", "O", "O", "O", "O", "O", "O", "O", "O", "O", "O", "O", "O", "O", "O", "O", "O", "O", "O", "O", "O", "In", "In", "In", "Al", "Al", "Al", "Ga", "Ga", "Ga", "Al", "Al", "Al", "Ga", "Ga", "Ga", "Ga", "Ga", "Ga", "Ga", "Ga", "Ga", "Ga", "Ga", "Ga"], "cell": [[14.857613, 0.0, 0.0], [0.0, 3.054, 0.0], [5.935015, 0.0, 27.855615]], "positions": [[3.345264, -0.0, 0.93707], [6.869323, 0.0, 5.57511], [10.305578, -0.0, 10.17769], [10.746899, 1.527, 0.996581], [14.162924, 1.527, 5.59207], [2.781676, 1.527, 10.145866], [13.190967, 0.0, 0.987022], [1.760156, 0.0, 5.59846], [5.205064, -0.0, 10.218113], [5.720577, 1.527, 0.927801], [9.223982, 1.527, 5.538773], [12.654105, 1.527, 10.108076], [8.251676, -0.0, 1.18168], [11.778878, 0.0, 5.769041], [15.246083, -0.0, 10.386144], [0.929222, 1.527, 1.177845], [4.327379, 1.527, 5.801567], [7.767985, 1.527, 10.381448], [9.987279, -0.0, 3.409957], [13.451738, 0.0, 8.013394], [17.157655, 0.0, 12.532876], [2.594147, 1.527, 3.388709], [6.045625, 1.527, 7.980868], [9.421825, 1.527, 12.594588], [5.142619, -0.0, 3.571373], [8.612847, 0.0, 8.183975], [11.95687, -0.0, 12.822276], [12.544388, 1.527, 3.654955], [16.006635, 1.527, 8.243662], [4.752095, 1.527, 12.858989], [14.909492, 0.0, 3.594707], [3.503681, 0.0, 8.207325], [7.06279, 0.0, 12.820185], [7.597159, 1.527, 3.599897], [11.067692, 1.527, 8.190365], [14.329164, 1.527, 12.721995], [5.043792, -0.0, -0.001276], [8.552319, 0.0, 4.603792], [11.988997, -0.0, 9.18373], [12.490497, 1.527, -0.012602], [1.059729, 1.527, 4.616145], [4.523235, 1.527, 9.18333], [13.223829, 0.0, 4.570168], [16.678297, 0.0, 9.178643], [5.398418, 0.0, 13.794891], [5.843179, 1.527, 4.560454], [9.313275, 1.527, 9.16629], [12.617552, 1.527, 13.826965], [14.883551, 0.0, 1.709491], [3.441678, 0.0, 6.34105], [6.901629, -0.0, 10.956044], [7.38244, 1.527, 1.733081], [10.895659, 1.527, 6.320231], [14.316327, 1.527, 10.862627], [3.456466, 0.0, 2.806545], [6.931326, 0.0, 7.441385], [10.306916, -0.0, 12.050203], [10.87913, 1.527, 2.864493], [14.334958, 1.527, 7.462204], [3.142832, 1.527, 11.97611], [13.562138, 0.0, 14.876818], [16.977338, 0.0, 19.520838], [5.609978, 0.0, 24.205831], [6.352165, 1.527, 14.756077], [9.863501, 1.527, 19.439364], [13.312536, 1.527, 24.178635], [8.649745, -0.0, 14.767694], [12.152186, 0.0, 19.43882], [15.631224, 0.0, 24.10844], [16.219079, 1.527, 14.960027], [4.788674, 1.527, 19.651702], [8.284591, 1.527, 24.373044], [3.970811, 0.0, 15.031992], [7.373252, 0.0, 19.731782], [10.830208, 0.0, 24.388027], [11.125486, 1.527, 15.041389], [14.657071, 1.527, 19.695821], [18.14219, 1.527, 24.397434], [5.742304, 0.0, 17.18266], [9.2003, 0.0, 21.854327], [12.426865, -0.0, 26.626132], [12.912364, 1.527, 17.276562], [16.386281, 1.527, 21.962804], [19.936507, 1.527, 26.636166], [15.417067, 0.0, 17.563097], [18.87227, 0.0, 22.240367], [7.598524, 0.0, 26.892181], [8.216164, 1.527, 17.437894], [11.675209, 1.527, 22.138552], [15.001052, 1.527, 26.817722], [10.584244, -0.0, 17.468629], [14.056459, 0.0, 22.139693], [17.43133, -0.0, 26.813718], [17.767585, 1.527, 17.421022], [6.365793, 1.527, 22.123131], [10.023311, 1.527, 26.86835], [15.454188, 0.0, 13.776288], [4.036622, 0.0, 18.467329], [7.529704, 0.0, 23.173058], [8.010758, 1.527, 13.803615], [11.514135, 1.527, 18.458403], [14.982275, 1.527, 23.172222], [8.861868, -0.0, 18.469818], [12.337362, 0.0, 23.14456], [15.698254, -0.0, 27.817755], [16.069805, 1.527, 18.486273], [19.528275, 1.527, 23.16554], [2.357899, 1.527, -0.063373], [10.289442, -0.0, 15.621512], [13.806653, 0.0, 20.269107], [17.272337, 0.0, 24.938982], [17.919795, 1.527, 15.560753], [6.483917, 1.527, 20.26705], [9.992827, 1.527, 25.000707], [13.782036, -0.0, 16.735432], [17.236983, 0.0, 21.382443], [5.930987, 0.0, 26.058761], [6.584472, 1.527, 16.605583], [10.055974, 1.527, 21.288862], [13.325947, 1.527, 26.061007]]}}, "run_times": ["r²SCAN relaxation of a strained layer in the DFT code (20 atoms): 45 s on 16 vCPUs (AMD EPYC).", "r²SCAN bands and permittivity of a strained layer in the DFT code (20 atoms): 155 s on 16 vCPUs (AMD EPYC).", "r²SCAN, HSE06, dielectric-dependent hybrid and spin–orbit levels of a strained layer in the DFT code (20 atoms): 79 s on 16 vCPUs (AMD EPYC).", "r²SCAN relaxation of a strained layer in the DFT code (20 atoms): 68 s on 16 vCPUs (Intel Xeon).", "r²SCAN bands and permittivity of a strained layer in the DFT code (20 atoms): 149 s on 16 vCPUs (Intel Xeon).", "r²SCAN, HSE06, dielectric-dependent hybrid and spin–orbit levels of a strained layer in the DFT code (20 atoms): 47 s on 16 vCPUs (AMD EPYC).", "r²SCAN relaxation of the superlattice (120 atoms): 144 s on 16 vCPUs (AMD EPYC)."]}